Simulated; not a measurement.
{"formula": "BaCuCrSe3", "space_group": "P2_1/m", "property": "band gap and magnetic moments under pressure", "method": {"name": "r²SCAN, from cells of slightly less and more volume with the shape and atoms relaxed, at 0 K", "program": "dft", "known_error": "In our tests of r²SCAN on nine mostly stiff crystals without moments, the gap's dE/d ln V was on average 1.0 eV from the measured one and its dE/dP 7 meV per GPa, though a soft crystal's error per GPa can be many times that, and those tests say nothing of a magnet's slopes."}, "notes": ["The remaining notes are on the crystal's structure and ground state.", "r²SCAN can choose the wrong magnetic order, or give one to a crystal that really has none."], "caution": "The crystal's structure or ground state is in some doubt; see the notes after the results.", "values": {"gap_slope_with_pressure_meV_per_GPa": 28.1, "gap_slope_with_log_volume_eV": -1.41, "least_direct_gap_slope_with_log_volume_eV": -1.41, "log_moment_slope_with_log_volume": 0.39, "hydrostatic_bulk_modulus_GPa": 50.3}, "structure": {"cell": {"a": 8.128, "b": 3.98, "c": 9.095, "beta": 107.73}, "sites": [["Ba", "2e", 0.2109, 0.25, 0.2603], ["Cu", "2e", 0.0742, 0.25, 0.5864], ["Cr", "2e", 0.6707, 0.25, 0.149], ["Se", "2e", 0.1244, 0.25, 0.866], ["Se", "2e", 0.5369, 0.25, 0.858], ["Se", "2e", 0.7575, 0.25, 0.4471]], "relaxed_in": "r²SCAN", "starting_structure": "a calculated one from the Alexandria database"}, "ground_state": {"method": "r²SCAN", "program": "dft", "energy_above_hull_meV_per_atom": 17, "band_gap_eV": 0.47, "magnetic_order": "antiferromagnetic"}, "notes_on_the_results": {"notes": ["With 2% less and more volume (steps of 0.02 in ln V), and the shape and atoms relaxed, in the same magnetic order, the pressure changes by +1.04 and −0.97 GPa, which is a bulk modulus of 50.3 GPa. Each 1% of volume changes a by 0.61%, b by 0.21% and c by 0.15%, and the angles too.", "The r²SCAN gap changes by +28 meV when squeezed and by −29 meV when stretched, so dE/d ln V is −1.41 eV and dE/dP is 28.1 meV per GPa.", "The gap stays direct, so the least direct gap has nearly the same slope.", "The integral of the spin density's size, which is 0.62 μB per atom, changes by −0.75% when squeezed and by +0.80% when stretched, so d ln m/d ln V is 0.39.", "The remaining notes are on the crystal's structure and ground state.", "Without a U, the gap in r²SCAN of a compound with moments on an open d shell can be several times too narrow."]}, "run_times": {"this_property": ["r²SCAN relaxation in a fixed cell, 9 runs (24 atoms, 72 k-points, spin-polarised): from 37 s (3 steps) to 76 s (5 steps) on 16 vCPUs (AMD EPYC), summing to 9.2 min.", "r²SCAN single point with band energies, 3 runs (24 atoms, 72 k-points, spin-polarised): from 45 s to 50 s (both of those: bands at 34 k-points) on 16 vCPUs (AMD EPYC), summing to 2.4 min.", "Together these used 3.1 vCPU-hours."]}}